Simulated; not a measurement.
{"formula": "CaB4O7", "space_group": "P2_1/c", "property": "relaxed structure and ground state", "method": {"name": "r²SCAN", "program": "dft", "in_general": "The crystal is relaxed with density functional theory in a plane-wave PAW code, using r²SCAN, a meta-GGA functional, with spin. DFT starts from a learned potential's guess (PET-MAD or PET-OMat) where that lies near the starting structure, and from the starting structure too where the guess goes far. A few collinear magnetic orders are tried wherever a moment survives, and the relaxation keeps the starting symmetry unless such an order lowers it. All this is at 0 K, for perfectly ordered crystals, without zero-point energy, spin–orbit coupling, a Hubbard U or long-range dispersion forces."}, "structure": {"cell": {"a": 7.812, "b": 9.88, "c": 14.395, "beta": 121.37}, "sites": [["Ca", "4e", 0.0145, 0.1165, 0.3464], ["Ca", "4e", 0.3597, 0.0812, 0.0637], ["B", "4e", 0.083, 0.5696, 0.6809], ["B", "4e", 0.1257, 0.7098, 0.5501], ["B", "4e", 0.2238, 0.1086, 0.8017], ["B", "4e", 0.2246, 0.179, 0.2087], ["B", "4e", 0.2751, 0.6726, 0.8676], ["B", "4e", 0.2904, 0.5851, 0.0344], ["B", "4e", 0.3018, 0.1079, 0.6529], ["B", "4e", 0.4363, 0.7076, 0.5412], ["O", "4e", 0.0088, 0.1483, 0.9264], ["O", "4e", 0.0723, 0.0256, 0.8019], ["O", "4e", 0.1222, 0.6521, 0.0431], ["O", "4e", 0.1526, 0.2489, 0.2629], ["O", "4e", 0.198, 0.0471, 0.1782], ["O", "4e", 0.2181, 0.577, 0.9154], ["O", "4e", 0.2177, 0.6702, 0.7604], ["O", "4e", 0.2592, 0.6369, 0.5379], ["O", "4e", 0.2695, 0.0378, 0.7242], ["O", "4e", 0.3105, 0.0545, 0.5695], ["O", "4e", 0.3163, 0.2483, 0.6625], ["O", "4e", 0.3878, 0.7189, 0.427], ["O", "4e", 0.3999, 0.1105, 0.9102], ["O", "4e", 0.4675, 0.6643, 0.0918]], "relaxed_in": "r²SCAN", "starting_structure": "a measured one from the Crystallography Open Database", "before_relaxation": {"space_group": "P2_1/c", "cell": {"a": 7.85, "b": 9.95, "c": 14.381, "beta": 120.96}, "sites": [["Ca", "4e", 0.0176, 0.1179, 0.3476], ["Ca", "4e", 0.3633, 0.0809, 0.0667], ["B", "4e", 0.083, 0.568, 0.681], ["B", "4e", 0.131, 0.709, 0.551], ["B", "4e", 0.221, 0.108, 0.802], ["B", "4e", 0.224, 0.18, 0.208], ["B", "4e", 0.278, 0.673, 0.869], ["B", "4e", 0.29, 0.586, 0.035], ["B", "4e", 0.303, 0.106, 0.654], ["B", "4e", 0.436, 0.707, 0.541], ["O", "4e", 0.008, 0.147, 0.926], ["O", "4e", 0.069, 0.025, 0.802], ["O", "4e", 0.121, 0.654, 0.044], ["O", "4e", 0.149, 0.25, 0.261], ["O", "4e", 0.197, 0.049, 0.178], ["O", "4e", 0.219, 0.577, 0.916], ["O", "4e", 0.221, 0.668, 0.761], ["O", "4e", 0.259, 0.637, 0.538], ["O", "4e", 0.272, 0.037, 0.725], ["O", "4e", 0.31, 0.054, 0.57], ["O", "4e", 0.317, 0.248, 0.663], ["O", "4e", 0.386, 0.719, 0.426], ["O", "4e", 0.397, 0.11, 0.912], ["O", "4e", 0.471, 0.665, 0.093]]}}, "values": {"volume_Å3_per_atom": 9.88, "density_g_per_cm3": 2.73, "formation_energy_eV_per_atom": -2.802, "cohesive_energy_eV_per_atom": 6.7, "band_gap_eV": 6.37, "least_direct_gap_eV": 6.37, "magnetic_order": "none"}, "measured": ["The calculation began from the structure of COD 1531019 (Zayakina and Brovkin, Kristallografiya, 1977)."], "notes_on_the_results": {"notes": ["Relaxed CaB₄O₇: space group P2_1/c, 96 atoms in the primitive cell, 9.88 Å³ per atom, 2.73 g/cm³", "Neighbours: Ca1 has 8 O at 2.34 to 2.88 Å. Ca2 has 8 O (7 at 2.26 to 2.57 and 1 at 3.14 Å) [1 more O at 3.28 Å]. B1, B3, B6 and B8 have 4 O at 1.42 to 1.53 Å. B2, B4, B5 and B7 have 3 O at 1.34 to 1.40 Å. O1 and O13 have 2 B at 1.40 to 1.53 Å (117 to 129° apart) and 2 Ca at 2.41 to 2.60 Å. O2, O4, O5, O6, O11 and O12 have 2 B at 1.36 to 1.51 Å (117 to 137° apart) and 1 Ca at 2.34 to 2.57 Å. O3 and O8 have 2 B (1 at 1.35 to 1.37 and 1 at 1.53 Å) (117 to 120° apart) and 1 Ca at 2.26 to 2.36 Å. O7 and O10 have 2 B at 1.34 to 1.47 Å (125 to 130° apart) and 1 Ca at 2.68 to 2.88 Å. O9 has 2 B at 1.37 and 1.51 Å (122° apart) and 2 Ca at 2.44 and 3.14 Å. O14 has 2 B at 1.42 Å (110° apart). The shortest Ca–B distance is 2.84 Å and Ca–Ca 3.86 Å.", "Formation energy: −2.802 eV per atom, from fcc Ca (space group Fm-3m), α-rhombohedral B (space group R-3m) and O₂ molecules.", "Cohesive energy: 6.70 eV per atom, from free atoms. The elements' own are Ca 2.08, B 6.19, O 2.84.", "Magnetism: no moments survive from a start with parallel spins.", "Band gap (r²SCAN): 6.37 eV, direct, at Γ."]}, "run_times": {"this_calculation": ["The learned potential PET-MAD, first guess at the structure, which DFT may not use (96 atoms): 63 s on 4 vCPUs (AMD EPYC).", "r²SCAN single point, 2 runs (96 atoms): 21 s (12 k-points, spin-polarised) and 28 s (54 k-points) on 16 vCPUs (AMD EPYC).", "r²SCAN relaxation (96 atoms, 12 k-points, 6 steps): 23 s on 16 vCPUs (AMD EPYC).", "r²SCAN single point with band energies, 2 runs (96 atoms, 12 k-points): 14 s (bands at 5 k-points) and 53 s (bands at 55 k-points) on 16 vCPUs (AMD EPYC).", "Together these used 41 vCPU-minutes."]}}